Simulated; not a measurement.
{"formula": "Ba3YPd2O9", "space_group": "P-3m1", "property": "magnetocrystalline anisotropy and orbital moments", "method": {"name": "r²SCAN with spin–orbit coupling, by second variation with a local stand-in for r²SCAN's exchange–correlation kernel in the spins' response", "program": "dft", "known_error": "On 20 ferromagnetic metals in our tests, given their measured structures and orders, it had the measured easy direction for 15 and the anisotropy constant within a factor of two for 10, but another order can reverse its sign."}, "notes": ["These values belong to the calculated collinear order, which may well not be the real one, and another order would have others.", "The finest k-mesh has 1,944 points, with 121 empty bands and a smearing of 0.1 eV.", "An element's sites are numbered as they come in the structure.", "The remaining notes are on the crystal's structure and ground state.", "Without a U, r²SCAN can turn an insulating oxide or halide with moments into a metal.", "r²SCAN can give a metal moments that are too large, or that the real one lacks, and can choose the wrong order."], "caution": "The crystal's structure or ground state is in some doubt; see the notes after the results.", "values": {"anisotropy_constant_MJ_per_m3": null}, "structure": {"cell": {"a": 5.819, "c": 7.188}, "sites": [["Ba", "1a", 0, 0, 0], ["Ba", "2d", "1/3", "2/3", 0.3178], ["Y", "1b", 0, 0, 0.5], ["Pd", "2d", "1/3", "2/3", 0.8367], ["O", "3e", 0.5, 0, 0], ["O", "6i", 0.1758, 0.8242, 0.6797]], "relaxed_in": "r²SCAN", "starting_structure": "a calculated one from the Alexandria database"}, "ground_state": {"method": "r²SCAN", "program": "dft", "energy_above_hull_meV_per_atom": 58, "magnetic_order": "ferromagnetic", "kind_of_order_is_decided_in_this_method": false}, "notes_on_the_results": {"notes": ["None of the figures below is given as a value, since it is an oxide or a halide that comes out as a metal, which is often false and then spoils the anisotropy.", "Spin–orbit coupling is added to the collinear state by second variation. In r²SCAN the spin moments within atomic spheres are Pd 0.15, O1 0.12, O2 0.04 μB. The net spin moment gives μ₀M = 0.05 T.", "The easy axis comes out as c. Spins at right angles to it, along a, cost 0.013 meV per magnetic atom more, so K = 0.020 MJ/m³, to within about 0.062 from the k-points and their smearing.", "Orbital moments within atomic spheres, in second variation, with the spins along c and then along a, and positive where parallel to the atom's spin: Pd 0.031 and 0.030; O1 0.011 and 0.011; O2 0.004 and 0.003 μB.", "The remaining notes are on the crystal's structure and ground state.", "Another structure of this formula, one built by analogy with a form of Ba₃YIr₂O₉, in space group P6_3/mmc, lies 57 meV per atom below the crystal.", "The Pd ions lie on a symmetry axis and, by a rough count from the net moment, may have their d level partly filled. Uniform strains that split it led to no clearly lower state, but no run started from a Jahn–Teller distortion that alternates from ion to ion. So r²SCAN could have missed a gap that needs such a distortion, or an order of the orbitals or charges.", "The ground state's Fermi level lies about 0.2 eV below a gap of about 0.6 eV, with 1 hole between them for every 15 atoms."]}, "run_times": {"this_property": ["r²SCAN single point with force-theorem magnetic anisotropy, 2 runs (15 atoms, 243 k-points, spin-polarised): 73 s and 1.9 min (1,944-point k-mesh for the non-self-consistent bands) on 16 vCPUs (Intel Xeon).", "pymatgen, Ewald sums of magnetic dipoles: 2 s on 4 vCPUs (AMD EPYC).", "Together these used 49 vCPU-minutes."]}}